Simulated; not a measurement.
{"formula": "Na14Al4O13", "space_group": "P2_1/c", "property": "electric field gradients and quadrupole couplings", "method": {"name": "r²SCAN", "program": "dft", "known_error": "In our tests on 74 crystals, 83 quadrupole couplings of various elements lay typically 10% from the measured ones, and within 25% four times in five, though small ones can be far off."}, "notes": ["The gradients are for atoms at rest. Vzz is the tensor's principal value of largest size. A coupling is the size of eQVzz/h, for the isotope's tabulated quadrupole moment Q (Stone, IAEA, INDC(NDS)-0833, 2021). A site's number counts its element's sites in the structure's order.", "The remaining notes are on the crystal's structure and ground state.", "The gap in r²SCAN is typically 20 to 30% too narrow, by our tests."], "caution": "Some of these results are doubtful; see the notes after them.", "structure": {"cell": {"a": 5.926, "b": 27.034, "c": 5.93, "beta": 119.61}, "sites": [["Na", "4e", 0.2154, 0.2243, 0.4406], ["Na", "4e", 0.209, 0.7182, 0.9495], ["Na", "4e", 0.2185, 0.1123, 0.464], ["Na", "4e", 0.2328, 0.0003, 0.4646], ["Na", "4e", 0.2501, 0.6111, 0.9639], ["Na", "4e", 0.3492, 0.0539, 0.9983], ["Na", "4e", 0.3677, 0.6604, 0.5057], ["Al", "4e", 0.1561, 0.1652, 0.0009], ["Al", "4e", 0.1649, 0.555, 0.4995], ["O", "2a", 0, 0, 0], ["O", "4e", 0.0284, 0.1049, 1.0002], ["O", "4e", 0.0625, 0.7103, 0.5069], ["O", "4e", 0.1809, 0.1702, 0.7183], ["O", "4e", 0.1822, 0.5568, 0.2145], ["O", "4e", 0.4556, 0.1707, 0.2885], ["O", "4e", 0.4648, 0.557, 0.7846]], "relaxed_in": "r²SCAN", "starting_structure": "a measured one from the Crystallography Open Database"}, "values": {"sites": {"Na1": {"Vzz_1e21_V_per_m2": 1.73, "asymmetry": 0.6, "isotope": "23Na", "quadrupole_coupling_size_MHz": 4.36, "highest_NQR_line_MHz": 2.31}, "Na2": {"Vzz_1e21_V_per_m2": 2.06, "asymmetry": 0.81, "isotope": "23Na", "quadrupole_coupling_size_MHz": 5.18, "highest_NQR_line_MHz": 2.86}, "Na3": {"Vzz_1e21_V_per_m2": 1.19, "asymmetry": 0.7, "isotope": "23Na", "quadrupole_coupling_size_MHz": 2.98, "highest_NQR_line_MHz": 1.61}, "Na4": {"Vzz_1e21_V_per_m2": 1.36, "asymmetry": 0.14, "isotope": "23Na", "quadrupole_coupling_size_MHz": 3.42, "highest_NQR_line_MHz": 1.72}, "Na5": {"Vzz_1e21_V_per_m2": 1.23, "asymmetry": 0.35, "isotope": "23Na", "quadrupole_coupling_size_MHz": 3.09, "highest_NQR_line_MHz": 1.58}, "Na6": {"Vzz_1e21_V_per_m2": -2.1, "asymmetry": 0.13, "isotope": "23Na", "quadrupole_coupling_size_MHz": 5.27, "highest_NQR_line_MHz": 2.64}, "Na7": {"Vzz_1e21_V_per_m2": -2.33, "asymmetry": 0.23, "isotope": "23Na", "quadrupole_coupling_size_MHz": 5.87, "highest_NQR_line_MHz": 2.96}, "Al1": {"Vzz_1e21_V_per_m2": 1.73, "asymmetry": 0.36, "Vzz_axis": "towards a neighbouring O", "isotope": "27Al", "quadrupole_coupling_size_MHz": 6.13, "highest_NQR_line_MHz": 1.79}, "Al2": {"Vzz_1e21_V_per_m2": -1.86, "asymmetry": 0.61, "Vzz_axis": "at 32° to its shortest bond (to O)", "isotope": "27Al", "quadrupole_coupling_size_MHz": 6.58, "highest_NQR_line_MHz": 1.86}, "O1": {"Vzz_1e21_V_per_m2": 3.17, "asymmetry": 0.43, "isotope": "17O", "quadrupole_coupling_size_MHz": 1.96, "highest_NQR_line_MHz": 0.569}, "O2": {"Vzz_1e21_V_per_m2": 3.16, "asymmetry": 0.32, "isotope": "17O", "quadrupole_coupling_size_MHz": 1.95, "highest_NQR_line_MHz": 0.575}, "O3": {"Vzz_1e21_V_per_m2": 1.22, "asymmetry": 0.38, "isotope": "17O", "quadrupole_coupling_size_MHz": 0.758, "highest_NQR_line_MHz": 0.221}, "O4": {"Vzz_1e21_V_per_m2": -1.22, "asymmetry": 0.32, "isotope": "17O", "quadrupole_coupling_size_MHz": 0.758, "highest_NQR_line_MHz": 0.223}, "O5": {"Vzz_1e21_V_per_m2": 0.79, "asymmetry": 0.34, "isotope": "17O", "quadrupole_coupling_size_MHz": 0.487, "highest_NQR_line_MHz": 0.143}, "O6": {"Vzz_1e21_V_per_m2": 0.46, "asymmetry": 0.77, "isotope": "17O", "quadrupole_coupling_size_MHz": 0.285, "highest_NQR_line_MHz": 0.078}, "O7": {"Vzz_1e21_V_per_m2": 0.81, "asymmetry": 0.4, "isotope": "17O", "quadrupole_coupling_size_MHz": 0.504, "highest_NQR_line_MHz": 0.147}}}, "ground_state": {"method": "r²SCAN", "program": "dft", "energy_above_hull_meV_per_atom": 0, "magnetic_order": "none"}, "notes_on_the_results": {"notes": ["By Löwdin's projections, Al1's p orbital along the axis of Vzz holds 0.49 electrons, and the two across it 0.48 each on average; Al2's p orbital along the axis of Vzz holds 0.47 electrons, and the two across it 0.48 each on average. These counts move charge from anions to cations, so they compare only between sites with like neighbours, and to about 0.03 electron. In our tests an imbalance of under 0.2 electron followed the gradient poorly.", "Where the asymmetry is near 1, Vzz's sign and axis say little."]}, "run_times": {"this_property": ["r²SCAN single point with electric field gradients (62 atoms, 48 k-points): 20 s on 16 vCPUs (AMD EPYC).", "r²SCAN single point (62 atoms, 48 k-points): 56 s on 16 vCPUs (AMD EPYC).", "Together these used 20 vCPU-minutes."]}}